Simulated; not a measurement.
{"formula": "Ta4Nb3Fe", "space_group": "P4/mmm", "property": "optical response and colour of a metal", "method": {"name": "r²SCAN", "program": "dft", "known_error": "In our tests on 21 metals, its reflectance near 633 nm missed the measured one by 4 percentage points in the median, but by 19 to 28 in copper, TiN and AuAl₂, and in an earlier test by 38 in VN."}, "notes": ["The spectrum is that of independent particles, without local fields or spin–orbit coupling. The free electrons' damping isn't calculated, but taken as 0.1 eV. The transitions between bands are smeared by 0.1 eV, and their lifetimes, which would smooth peaks and dips, are left out.", "A reflectance is a flat surface's at normal incidence, and the colour is that of its mirror reflection in daylight. They and ε are means over polarisations. The film is free-standing and has that mean ε, and the sunlight is AM1.5G. The sphere is far smaller than the wavelength, and a value for a range is a mean over photon energy.", "These are the figures of the magnetic order that is given, and can change much with that order. The plasma energy and colour can be far off if the moments are false.", "The lowest plasmon is taken as the first energy at which ε₁ rises through zero with an ε₂ under 2, or under 5 if that zero is sharp. The strongest peak of energy loss can lie far higher. Over 8 eV ε₁ often grazes zero, so the plasmon can be many eV wide, and another zero could have counted. Its energy hasn't been tested against measurement.", "The remaining notes are on the crystal's structure and ground state.", "r²SCAN puts the magnetic metals Cr, Fe and Co too low in energy beside many of their compounds, so one that has been made can seem unstable, most of all where that element is among its competing phases.", "r²SCAN can give a metal moments that are too large, or that the real one lacks, and can choose the wrong order."], "caution": "The crystal's structure or ground state is in some doubt; see the notes after the results.", "structure": {"cell": {"a": 3.242, "c": 13.051}, "sites": [["Ta", "2g", 0, 0, 0.1307], ["Ta", "2g", 0, 0, 0.3864], ["Nb", "1c", 0.5, 0.5, 0], ["Nb", "2h", 0.5, 0.5, 0.2568], ["Fe", "1d", 0.5, 0.5, 0.5]], "relaxed_in": "r²SCAN", "starting_structure": "a calculated one from the Alexandria database"}, "values": {"unscreened_plasma_energy_of_free_electrons_eV": 6.39, "least_unscreened_plasma_energy_over_polarisations_eV": 4.55, "polarisation_of_plasmon_and_onset": "across c", "lowest_plasmon_eV": 21.08, "interband_onset_eV": null, "reflectance_percent": {"450 nm": 51, "550 nm": 55, "633 nm": 61, "650 nm": 62}, "permittivity_at_633_nm": {"ε1": -7.2, "ε2": 19}, "interband_ε2": {"0.5 eV": 103, "0.75 eV": 50, "1 eV": 34, "1.25 eV": 29, "1.5 eV": 24, "2 eV": 18, "3 eV": 16, "5 eV": 17}, "plasmonic_quality_−ε1/ε2_at_633_nm": 0.37, "colour_CIELAB": {"L*": 80, "a*": 2, "b*": 5, "C*": 5}, "sunlight_absorbed_by_an_opaque_piece_percent": 33, "daylight_through_a_10_nm_film_percent": 24, "width_of_hyperbolic_range_eV": 0.0, "absorption_of_a_small_sphere_in_water_um2_per_um3": {"400 to 700 nm": 15, "700 to 1350 nm": 4.0}, "mean_interband_ε2_from_800_to_2500_nm": 42}, "ground_state": {"method": "r²SCAN", "program": "dft", "energy_above_hull_meV_per_atom": 41, "magnetic_order": "ferromagnetic", "kind_of_order_is_decided_in_this_method": false}, "notes_on_the_results": {"notes": ["The free electrons' plasma energy is 6.39 eV (7.1 across c and 4.6 along c). The plasmon is given for light polarised across c, where the crystal conducts best. That polarisation's ε₁ first rises through zero at 3.63 eV, but with an ε₂ of 14 that is too damped to count as a plasmon. The lowest zero that is sharp, or has little loss, is the plasmon at 21.08 eV.", "Up to 8 eV, the mean ε₂ of the transitions between bands has a local peak of 18 at 4.8 eV. For light polarised across c, the ε₂ of the transitions between bands is already over 1 at 0.3 eV, the lowest energy that is looked at, so no onset is given. A clear window, in which it stays under 1 just above the plasmon, is looked for only where the plasmon lies under 5 eV.", "At 633 nm, depending on the polarisation, it reflects 62% across c and 59% along c, a contrast of 3 points.", "The absorption of a small sphere of it in water has no strong, clear peak between 0.5 and 5 eV, but rises to 31 μm² per μm³ by 5 eV. The sphere's plasmon needs ε₁ near −3.5 and a small ε₂.", "From 2.26 eV to 3.62 eV, ε₁ is negative for one polarisation and positive for another. But to count as hyperbolic it has to be larger in size than ε₂ in both, and no such range is 0.05 eV wide. Within that stretch it comes nearest at 2.63 eV, where ε is −2.2 + 16i across c and 2.4 + 17i along c.", "The remaining notes are on the crystal's structure and ground state.", "The magnetic order is undecided, since the lowest states are too close to rank with confidence."]}, "run_times": {"this_property": ["r²SCAN single point with independent-particle optics (8 atoms, 676 k-points, 338-point k-mesh for the optics, 138 bands, k·p interpolation between the k-points, spin-polarised): 5.4 min on 4 vCPUs (AMD EPYC)."]}}